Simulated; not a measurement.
{"formula": "Sr3Ag", "space_group": "Cmcm", "property": "electric field gradients and quadrupole couplings", "method": {"name": "r²SCAN", "program": "dft", "known_error": "In our tests on 74 crystals, none a known magnet or with a U, 83 quadrupole couplings lay typically 10% from the measured ones, but small ones can be far off, and in four salts with nearly degenerate d orbitals Fe's Mössbauer splittings were mostly 1.6 to 3 times too large."}, "notes": ["The gradients are for atoms at rest. Vzz is the tensor's principal value of largest size. A coupling is the size of eQVzz/h, for the isotope's tabulated quadrupole moment Q (Stone, IAEA, INDC(NDS)-0833, 2021). A site's number counts its element's sites in the structure's order.", "The gradients are those of the magnetic state, whose order, uneven filling of the orbitals or slight distortion can give a site a gradient or an asymmetry that the structure's symmetry forbids. Where it makes a site's atoms differ, the largest is given. An NQR line leaves out the hyperfine field of that order, which would split it."], "caution": "Some of these results are doubtful; see the notes after them.", "values": {"sites": {"Sr1": {"Vzz_1e21_V_per_m2": 2.73, "asymmetry": 0.32, "Vzz_axis": "along c", "isotope": "87Sr", "quadrupole_coupling_size_MHz": 20.1, "highest_NQR_line_MHz": 3.32}, "Sr2": {"Vzz_1e21_V_per_m2": 1.14, "asymmetry": 0.12, "Vzz_axis": "at 81° to its shortest bond (to Ag)", "isotope": "87Sr", "quadrupole_coupling_size_MHz": 8.38, "highest_NQR_line_MHz": 1.39}, "Ag": {"Vzz_1e21_V_per_m2": -4.47, "asymmetry": 0.92}}}, "structure": {"cell": {"a": 4.417, "b": 14.405, "c": 10.877}, "sites": [["Sr", "4c", 0, 0.081, 0.25], ["Sr", "8f", 0, 0.3569, 0.0677], ["Ag", "4c", 0, 0.7494, 0.25]], "relaxed_in": "r²SCAN", "starting_structure": "a calculated one from the Alexandria database"}, "ground_state": {"method": "r²SCAN", "program": "dft", "energy_above_hull_meV_per_atom": 6, "magnetic_order": "ferromagnetic", "kind_of_order_is_decided_in_this_method": false}, "notes_on_the_results": {"notes": ["At Ag, a coarser mesh of k-points may change the gradient by up to a quarter, or by 0.04 × 10²¹ V/m² where it is small.", "Where the asymmetry is near 1, Vzz's sign and axis say little.", "The remaining notes are on the crystal's structure and ground state.", "Another structure of this formula, one from Alexandria in space group Pnma, lies 5 meV per atom below the crystal.", "The magnetic order is undecided, since a rougher run with opposed spins, which are slight within the atomic spheres, ended near or below parallel spins and wasn't followed up. DFT often gives a metal weak moments that the real one lacks, so this one's may not be real."]}, "run_times": {"this_property": ["r²SCAN single point with electric field gradients, 2 runs (8 atoms, spin-polarised): 99 s (576 k-points) and 2.8 min (1,176 k-points) on 16 vCPUs (AMD EPYC)."]}}